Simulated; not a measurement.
{"formula": "Li4NI", "space_group": "Pbcm", "property": "refractive index and optical absorption", "method": {"name": "r²SCAN by independent particles, moved to HSE06's gap, without excitons, local fields, phonons or spin–orbit coupling", "program": "dft", "known_error": "In our tests on 54 crystals with direct gaps over 1.2 eV, it missed the refractive index measured below the gap by 3% on average, while Abbe numbers were about a quarter too high, and absorption near the edge was often only half the measured."}, "notes": ["If p, d or f levels of I form a band edge, spin–orbit coupling mixes them, which can brighten a weak or forbidden transition, though not one that parity forbids, and can shrink the spread between polarisations.", "The onsets share the error of HSE06's gap. In our tests on 150 semiconductors to which it gave 1 to 4 eV, HSE06 missed the measured gap by 0.3 eV on average, and was up to about 1 eV too narrow in ionic ones.", "The remaining notes are on the crystal's structure and ground state.", "The gap in r²SCAN is typically 20 to 30% too narrow, by our tests."], "caution": "The crystal's structure or ground state is in some doubt; see the notes after the results.", "values": {"refractive_index_at_long_wavelengths": 2.01, "electronic_permittivity": 4.06, "refractive_index_at_589_nm": 2.13, "refractive_index_at_589_nm_by_polarisation": {"along a": 2.15, "along b": 2.12, "along c": 2.14}, "birefringence_at_long_wavelengths": 0.023, "birefringence_at_589_nm": 0.029, "abbe_number": 11, "onset_of_direct_absorption_at_1_per_μm_eV": 3.18, "onset_above_band_gap_eV": 0.38, "onset_of_direct_absorption_at_10_per_μm_eV": 3.68, "direct_absorption_at_589_nm_per_μm": 0, "efficiency_of_an_ideal_solar_cell_0.5_μm_thick_by_direct_absorption_percent": 3.5}, "structure": {"cell": {"a": 7.072, "b": 7.913, "c": 7.738}, "sites": [["Li", "4c", 0.0198, 0.25, 0], ["Li", "4d", 0.0341, 0.5062, 0.25], ["Li", "8e", 0.2652, 0.5199, 0.5274], ["N", "4a", 0, 0, 0], ["I", "4d", 0.4805, 0.6613, 0.25]], "relaxed_in": "r²SCAN", "starting_structure": "a calculated one from the Alexandria database"}, "ground_state": {"method": "r²SCAN", "program": "dft", "energy_above_hull_meV_per_atom": 28, "magnetic_order": "none"}, "notes_on_the_results": {"notes": ["Every transition is moved up by 0.54 eV, which makes the least direct gap 2.81 eV, as in HSE06. That is also its band gap.", "The transition across r²SCAN's least direct gap, at Γ, is weak: its Kane energy 2|p|²/m is 0.16 eV, as a mean over polarisations (0.00 along a, 0.00 along b and 0.47 along c). The first transition at that point whose mean Kane energy is 1 eV or more lies 0.38 eV higher.", "Direct absorption that is under 1 per μm, but can still matter in a thick piece, begins at the least direct gap of 2.81 eV.", "Some polarisation reaches 1 per μm at 3.10 eV, and at 3.33 eV all of them do, a spread of 0.23 eV. By axis, it is first reached at 3.33 eV along a, 3.29 eV along b and 3.10 eV along c.", "Up to 10 eV, the mean ε₂, smoothed by 0.1 eV, has peaks of 7.1 at 4.7 eV and 5.9 at 7.7 eV.", "Sunlight (AM1.5G) offers 3.0 mA/cm² above the band gap of 2.81 eV, of which a film 500 nm thick on a mirror, with no reflection at its front, absorbs 1.5. With only the radiative loss of a perfect absorber with that gap, a film's efficiency would be 3.5%.", "The remaining notes are on the crystal's structure and ground state.", "Learned potentials relaxed some other structures of this formula and put them higher, and DFT didn't calculate them, so one may still be lower."]}, "run_times": {"this_property": ["HSE06 single point with band energies (24 atoms, 36 k-points, bands at 6 k-points): 32 s on 16 vCPUs (AMD EPYC).", "r²SCAN single point with independent-particle optics (24 atoms, 36 k-points, 154 bands, k·p interpolation between the k-points): 3.0 min on 4 vCPUs (Intel Xeon).", "r²SCAN single point with independent-particle optics (24 atoms, 36 k-points, 1 k-point for the optics, 37 empty bands): 30 s on 4 vCPUs (Intel Xeon).", "Together these used 22 vCPU-minutes."]}}